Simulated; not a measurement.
{"formula": "ScZr3Ir2", "space_group": "Pmc2_1", "property": "orbital make-up of the electronic states", "method": {"name": "r²SCAN, with Löwdin's projections of the states", "program": "our DFT code", "known_error": "In our tests on 61 crystals, our DFT code and VASP agreed within 0.05 eV on a centre and 1 point on a share nine times in ten, but another choice of orbitals often changes a share by 10 to 60% of itself, and typically moves a centre by 0.1 eV, or by 0.3 for an early metal's d and 0.7 for a metal's p."}, "notes": ["Our DFT code projects the states on free atoms' orbitals, made orthogonal by Löwdin's method, and our own script averages over energy, so counts and shares are approximate.", "A shell's centre is the mean energy of the middle 80% of its filled states, over all its element's atoms, and its marks are the means around their 10% and 90% points. Its count includes its share of the bonds, so a formally empty shell has one too.", "Energies are from the Fermi level, and states are counted down to −12 eV, or −17 for Sc 3d and Zr 4d. A shell may have gaps between its marks, so its centre is a mean and needn't be a level. Weight in a distant band can pull a mark far out, and the centre too.", "Densities of states are of both spins, and are converged to about 5%, except beside narrow peaks and in dips. Those at the Fermi level are averaged over about 0.1 eV, so beside a steep edge they take in its tail.", "The rest of the states lies in shells that aren't named, such as most elements' outer s, or in no orbital, as between the atoms. Most metals' empty p shells aren't projected on, so their neighbours' counts and shares take in part of that weight.", "The d shell of Sc is wide enough to take in part of the neighbours' states, so its weight in the filled states and at the Fermi level can be too high.", "These states are calculated without spin–orbit coupling, which would split Ir 5d."], "structure": {"cell": {"a": 4.531, "b": 8.142, "c": 6.652}, "sites": [["Sc", "2a", 0, 0.0751, 0], ["Zr", "2a", 0, 0.3311, 0.3623], ["Zr", "2b", 0.5, 0.1629, 0.66], ["Zr", "2b", 0.5, 0.4231, 0.0167], ["Ir", "2a", 0, 0.3372, 0.7635], ["Ir", "2b", 0.5, 0.1671, 0.2595]], "relaxed_in": "r²SCAN", "starting_structure": "a calculated one from the Alexandria database"}, "values": {"filled_shells": {"Sc 3d": {"electrons_per_atom": 1.8, "centre_eV": -1.89, "lower_mark_eV": -4.0, "upper_mark_eV": -0.2}, "Zr 4d": {"electrons_per_atom": 3.0, "centre_eV": -2.29, "lower_mark_eV": -4.2, "upper_mark_eV": -0.3}, "Ir 5d": {"electrons_per_atom": 7.9, "centre_eV": -3.18, "lower_mark_eV": -4.0, "upper_mark_eV": -2.2}}, "states_at_the_fermi_level_per_eV_per_atom": 0.81, "mean_states_per_eV_per_atom_in_ranges_from_the_fermi_level": {"−1.5 to 0 eV": 0.73, "−0.3 to 0 eV": 0.85, "0 to 0.3 eV": 0.75, "0 to 1.5 eV": 0.9}, "shares_at_the_fermi_level_percent": {"Zr 4d": 53, "Sc 3d": 15, "Ir 5d": 9, "the rest": 23}, "states_at_the_fermi_level_per_eV_per_atom_of_its_element": {"Sc 3d": 0.74, "Zr 4d": 0.86, "Ir 5d": 0.23}}, "ground_state": {"method": "r²SCAN", "program": "our DFT code", "energy_above_hull_meV_per_atom": 0, "magnetic_order": "none"}, "notes_on_the_results": {"notes": ["Within 1.5 eV of the Fermi level the density of states, per eV and atom and averaged over about 0.1 eV, is highest (1.57) at the upper end of that range. Within 1.5 eV of the Fermi level it is lowest (0.44) at −1.35 eV."]}, "run_times": {"this_property": ["Our DFT code, r²SCAN single point with density of states (12 atoms, 240 k-points, 1,200-point k-mesh for the density of states): 68 s on 16 vCPUs (AMD EPYC)."]}}